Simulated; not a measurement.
{"formula": "Zr10GeBi6", "space_group": "P-31m", "property": "optical response and colour of a metal", "method": {"name": "r²SCAN", "program": "dft", "known_error": "In our tests on 21 metals, its reflectance near 633 nm missed the measured one by 4 percentage points in the median, but by 19 to 28 in copper, TiN and AuAl₂, and in an earlier test by 38 in VN."}, "notes": ["The spectrum is that of independent particles, without local fields or spin–orbit coupling. The free electrons' damping isn't calculated, but taken as 0.1 eV. The transitions between bands are smeared by 0.1 eV, and their lifetimes, which would smooth peaks and dips, are left out.", "A reflectance is a flat surface's at normal incidence, and the colour is that of its mirror reflection in daylight. They and ε are means over polarisations. The film is free-standing and has that mean ε, and the sunlight is AM1.5G. The sphere is far smaller than the wavelength, and a value for a range is a mean over photon energy.", "The lowest plasmon is taken as the first energy at which ε₁ rises through zero with an ε₂ under 2, or under 5 if that zero is sharp. The strongest peak of energy loss can lie far higher. Over 8 eV ε₁ often grazes zero, so the plasmon can be many eV wide, and another zero could have counted. Its energy hasn't been tested against measurement."], "structure": {"cell": {"a": 8.729, "c": 5.931}, "sites": [["Zr", "2c", "1/3", "2/3", 0], ["Zr", "2d", "1/3", "2/3", 0.5], ["Zr", "6k", 0.2531, 0, 0.2656], ["Ge", "1a", 0, 0, 0], ["Bi", "6k", 0.3899, 0, 0.7522]], "relaxed_in": "r²SCAN", "starting_structure": "a guess, made by putting other elements into another crystal's structure, and relaxing or resizing it with learned potentials"}, "values": {"unscreened_plasma_energy_of_free_electrons_eV": 2.22, "least_unscreened_plasma_energy_over_polarisations_eV": 1.82, "polarisation_of_plasmon_and_onset": "along c", "lowest_plasmon_eV": 16.99, "interband_onset_eV": null, "reflectance_percent": {"450 nm": 45, "550 nm": 48, "633 nm": 51, "650 nm": 52}, "permittivity_at_633_nm": {"ε1": 1.8, "ε2": 19}, "interband_ε2": {"0.5 eV": 66, "0.75 eV": 40, "1 eV": 39, "1.25 eV": 33, "1.5 eV": 25, "2 eV": 19, "3 eV": 13, "5 eV": 13}, "colour_CIELAB": {"L*": 75, "a*": 1, "b*": 4, "C*": 4}, "sunlight_absorbed_by_an_opaque_piece_percent": 46, "daylight_through_a_10_nm_film_percent": 26, "width_of_hyperbolic_range_eV": 0.0, "absorption_of_a_small_sphere_in_water_um2_per_um3": {"400 to 700 nm": 15, "700 to 1350 nm": 5.0}, "mean_interband_ε2_from_800_to_2500_nm": 38}, "ground_state": {"method": "r²SCAN", "program": "dft", "energy_above_hull_meV_per_atom": 0, "magnetic_order": "none"}, "notes_on_the_results": {"notes": ["The free electrons' plasma energy is 2.22 eV (1.8 across c and 2.9 along c). The plasmon is given for light polarised along c, where the crystal conducts best. That polarisation's ε₁ first rises through zero at 0.72 eV, but with an ε₂ of 49 that is too damped to count as a plasmon. The lowest zero that is sharp, or has little loss, is the plasmon at 16.99 eV.", "For light polarised along c, the ε₂ of the transitions between bands is already over 1 at 0.3 eV, the lowest energy that is looked at, so no onset is given. A clear window, in which it stays under 1 just above the plasmon, is looked for only where the plasmon lies under 5 eV.", "At 633 nm, depending on the polarisation, it reflects 51% across c and 53% along c, a contrast of 2 points.", "The absorption of a small sphere of it in water has no strong, clear peak between 0.5 and 5 eV, but rises to 37 μm² per μm³ by 5 eV. The sphere's plasmon needs ε₁ near −3.5 and a small ε₂.", "From 3.49 eV to 4.36 eV, ε₁ is negative for one polarisation and positive for another, and that is the widest of several such stretches. But to count as hyperbolic it has to be larger in size than ε₂ in both, and no such range is 0.05 eV wide. Within that stretch it comes nearest at 4.20 eV, where ε is 4.2 + 13i across c and −0.84 + 13i along c."]}, "run_times": {"this_property": ["r²SCAN single point with independent-particle optics (17 atoms, 200 k-points, 273 bands, k·p interpolation between the k-points): 99 s on 16 vCPUs (AMD EPYC)."]}}